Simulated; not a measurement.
{"formula": "FeBe2", "space_group": "P6_3/mmc", "property": "orbital make-up of the electronic states", "method": {"name": "r²SCAN, with Löwdin's projections of the states", "program": "our DFT code", "known_error": "In our tests on 61 crystals, our DFT code and VASP agreed within 0.05 eV on a centre and 1 point on a share nine times in ten, but another choice of orbitals often changes a share by 10 to 60% of itself, and typically moves a centre by 0.1 eV, or by 0.3 for an early metal's d and 0.7 for a metal's p."}, "notes": ["Our DFT code projects the states on free atoms' orbitals, made orthogonal by Löwdin's method, and our own script averages over energy, so counts and shares are approximate.", "A shell's centre is the mean energy of the middle 80% of its filled states, over all its element's atoms, and its marks are the means around their 10% and 90% points. Its count includes its share of the bonds, so a formally empty shell has one too.", "Energies are from the Fermi level, and states are counted down to −12 eV. A shell may have gaps between its marks, so its centre is a mean and needn't be a level. Weight in a distant band can pull a mark far out, and the centre too.", "Densities of states are of both spins, and are converged to about 5%, except beside narrow peaks and in dips. Those at the Fermi level are averaged over about 0.1 eV, so beside a steep edge they take in its tail.", "The remaining notes are on the crystal's structure and ground state.", "r²SCAN can give a metal moments that are too large, or that the real one lacks, and can choose the wrong order."], "caution": "Some of these results are doubtful; see the notes after them.", "structure": {"cell": {"a": 4.191, "c": 6.798}, "sites": [["Fe", "4f", "1/3", "2/3", 0.0616], ["Be", "2a", 0, 0, 0], ["Be", "6h", 0.8296, 0.6592, 0.25]], "relaxed_in": "r²SCAN", "starting_structure": "a measured one from the Crystallography Open Database"}, "values": {"filled_shells": {"Fe 3d": {"electrons_per_atom": 6.7, "centre_eV": -2.52, "lower_mark_eV": -4.5, "upper_mark_eV": -0.9}}, "states_at_the_fermi_level_per_eV_per_atom": 0.27, "mean_states_per_eV_per_atom_in_ranges_from_the_fermi_level": {"−1.5 to 0 eV": 0.55, "−0.3 to 0 eV": 0.28, "0 to 0.3 eV": 0.23, "0 to 1.5 eV": 0.35}, "shares_at_the_fermi_level_percent": {"Fe 3d": 57, "the rest": 43}, "states_at_the_fermi_level_per_eV_per_atom_of_its_element": {"Fe 3d": 0.47}}, "ground_state": {"method": "r²SCAN", "program": "our DFT code", "energy_above_hull_meV_per_atom": 0, "magnetic_order": "ferromagnetic"}, "notes_on_the_results": {"notes": ["Within 1.5 eV of the Fermi level the density of states, per eV and atom and averaged over about 0.1 eV, is highest (1.09) at −1.45 eV. Within 1.5 eV of the Fermi level it is lowest (0.21) at +0.25 eV.", "The rest of the states lies in shells that aren't named, such as most elements' outer s, or in no orbital, as between the atoms. At the Fermi level it is so large that the named shells are a poor description. Most metals' empty p shells aren't projected on, so their neighbours' counts and shares take in part of that weight."]}, "run_times": {"this_property": ["Our DFT code, r²SCAN single point with density of states (12 atoms, 600 k-points, 3,240-point k-mesh for the density of states, spin-polarised): 19 s on 16 vCPUs (AMD EPYC)."]}}